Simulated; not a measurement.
{"fragment": "O", "formula": "O", "covered_by": "C2H5*, 8 in the cell, or 5.9 a nm²", "face": "Ru(10-15)", "about": "Part of a network of reactions for the thermal atomic layer deposition of Ru on itself. The slab was cut from the crystal at rev-vdW-DF2's lattice (a = 2.711, c = 4.276 Å), and is 7.2 Å thick, with its lowest 50% of atoms held. It has narrow (0001) terraces, between steps of both close-packed sorts. In rev-vdW-DF2's tests of this slab with Cl, CO and an adatom, a finer k-mesh than the energies' moved an energy of adsorption by up to 0.01 eV (0.6%), a wider cell (where the site was the same) by 0.01 eV (0.6%), and more held layers by 0.13 eV (7.0%), where the percentages are of those energies' mean size.", "method": "Plane-wave PAW DFT in our DFT code. rev-vdW-DF2 made the structures and vibrations, from starts that learned potentials proposed, and r²SCAN+rVV10, optB88-vdW and RPBE are single points on those structures. optB88-vdW is close kin to rev-vdW-DF2, so their agreement shows little. RPBE has no dispersion, so it binds large fragments too weakly, to the slab and to each other. A star marks what is adsorbed. Energies are electronic, with no zero-point energy unless they say so. PET-MAD ran with D3 dispersion. The slab is Ru80, with its lowest 40 atoms held, in a cell of 1.35 nm² by 25 Å, with a dipole correction. Its k-mesh is 2×2 shifted for structures and 3×3 for energies, which are extrapolated from a Gaussian smearing of 0.2 eV. Each energy had a search for lower electronic states. rev-vdW-DF2's also tested for a magnet, and the other methods have spin only where it found one. In a bond or a structure the slab's atoms are marked (s) and the layer's (l), and z is from the slab's highest atom under the layer alone. Atoms count as bonded within 1.22 times the sum of their covalent radii plus 0.1 Å, and hollows of different stacking aren't told apart. Wavenumbers are with the slab held still, so by the reduced mass the stretch of a bond to one of its atoms is too low, by up to about half where that atom is much the lighter. The layer is held still too, so the stretch of a heavy atom's bond to one of its light atoms can be several times too low. The layer's copies are spectators, and whatever the equation names is added to them. Every structure has that same count, which stay whole on the slab but are arranged anew, and its energy is taken against the layer alone, as its own search arranged it, which needn't be the lowest way. What is added can squeeze the spectators into the rest of a small cell, which can cost more than on a wide face at this coverage. Only a metal atom that is added, bare or in a complex, may bond to spectators, and not if one of its ligands is their like. Any other bond to one counts as another species, and so as another step. Whether such a layer would form, or last at a process's temperature, isn't tested here.", "the_layer_alone_in_rev-vdW-DF2": {"copies_by_their_bonds": {"C to 2 Ru; H to 1 Ru": 3, "C to 1 Ru": 2, "C to 3 Ru; H to 1 Ru (×2)": 1, "C to 2 Ru": 1, "C to 3 Ru": 1}}, "known_errors": ["Against 9 binding energies of H, O and small molecules on Ru, Rh and Ir, derived from measurements, the mean absolute error was 0.33 eV (29% of the mean size) in rev-vdW-DF2, 0.49 (43%) in r²SCAN+rVV10, 0.33 (29%) in optB88-vdW and 0.29 (25%) in RPBE. In rev-vdW-DF2, all of them were too strong. RPBE's error is mostly that of NH₃ and two alkanes, which it binds too weakly or not at all. In rev-vdW-DF2, 7 differences between them of over 0.2 eV (0.61 on average) were 25% off, and 100% had the right sign. So rev-vdW-DF2 missed our pass mark (0.2 eV and 25%, with differences under 50% off and 85% right in sign). Trends between faces are barely tested. No measured case had a halogen, a precursor or a large ligand, or was on Mo or a compound.", "That check is of clean faces. Among spectators only two values were checked, water's binding among O on Ru and CO's barrier to burning among O on Rh (with 0.44 of a layer, against the measured 0.5), and the mean absolute error was 0.18 eV (20% of the mean size) in rev-vdW-DF2, 0.33 (37%) in r²SCAN+rVV10, 0.18 (21%) in optB88-vdW and 0.27 (30%) in RPBE. These are too few for a pass.", "A lower arrangement may exist. A fragment that is no step's reactant has seldom had such a start.", "Of 161 random states and tops on covered faces, a search twice as long from another seed found one lower by over 0.1 eV for 29 (18%), by 1.12 eV at most, and only a higher one for 25. It found one for 1 of the 2 that had none.", "In 14 random cases with no spin in the narrower cells, VASP's r²SCAN+rVV10 gave the saddles' heights over their two ends within 0.008 eV of this program's on average (1.0% of their mean size), and 0.04 eV at worst."], "search": "The learned potential PET-MAD relaxed 64 starts, and then 32 changes to the lowest. Some were set aside, as a spectator broke up (8 starts). Another learned potential relaxed the lowest again. DFT relaxed 5 of the proposed structures.", "reaction": "H2O(g) → O* + H2(g)", "its_energy_eV": {"covered": {"rev-vdW-DF2": -0.36, "r²SCAN+rVV10": -0.38, "optB88-vdW": -0.42, "RPBE": 0.12, "range": "0.54 eV, 169% of their mean size (0.06 eV without RPBE)", "signs": "differ, but only by RPBE's"}, "clean": {"rev-vdW-DF2": -0.78, "r²SCAN+rVV10": -0.83, "optB88-vdW": -0.83, "RPBE": -0.46}}, "rise_from_the_clean_face_eV": {"rev-vdW-DF2": 0.41, "r²SCAN+rVV10": 0.44, "optB88-vdW": 0.41, "RPBE": 0.58, "range": "0.17 eV, 37% of their mean size (0.03 eV without RPBE)", "signs": "agree"}, "in_rev-vdW-DF2": {"bonded": "O to 2 Ru", "bonded_on_the_clean_face": "O to 2 Ru", "bonds_to_the_slab_Å": {"O1–Ru(s)": [1.9, 1.92]}, "bader_charge_e": -0.84, "work_function_eV": {"the_layer_alone": 3.8, "with_it": 3.93}, "wavenumbers_cm-1": "197 473 548", "to_the_nearest_spectators_Å": ["O1–H(l) 2.26", "O1–C(l) 2.79", "O1–C(l) 2.88"], "structure_Å": "O1 0.00 0.00 1.16; Ru(s) 0.08 1.42 -0.10; Ru(s) 0.34 -1.44 -0.05; H(l) -2.10 0.36 1.90; C(l) 0.90 -2.57 1.74; C(l) 1.39 2.06 2.62"}, "run_times": ["a search for a fragment's layers with the learned potential PET-MAD (178 atoms): 8,970 s on 16 vCPUs (AMD EPYC).", "anneals by molecular dynamics, and relaxations with a learned potential, and not DFT (136 atoms): 132 s on one shared H100.", "relaxations with a learned potential, and not DFT, 2 runs (136 to 137 atoms): 3 s each on one shared H100.", "rev-vdW-DF2 relaxation of a slab in our DFT code, 10 runs (136 to 137 atoms): 162 to 1,681 s each on 16 vCPUs (AMD EPYC, Intel Xeon).", "rev-vdW-DF2 single point on a slab in our DFT code, with a search for lower electronic states, 5 runs (136 to 137 atoms): 41 to 992 s each on 16 vCPUs (AMD EPYC).", "a search for a fragment's poses with the learned potential PET-MAD (81 atoms): 63 s on 16 vCPUs (AMD EPYC).", "a search for a fragment's poses among spectators with the learned potential PET-MAD (137 atoms): 1,094 s on 16 vCPUs (Intel Xeon).", "r²SCAN+rVV10 single point on a slab in our DFT code, with a search for lower electronic states, 3 runs (136 to 137 atoms): 219 to 572 s each on 16 vCPUs (AMD EPYC, Intel Xeon).", "optB88-vdW single point on a slab in our DFT code, with a search for lower electronic states, 3 runs (136 to 137 atoms): 66 to 152 s each on 16 vCPUs (AMD EPYC, Intel Xeon).", "RPBE single point on a slab in our DFT code, with a search for lower electronic states, 3 runs (136 to 137 atoms): 59 to 96 s each on 16 vCPUs (AMD EPYC, Intel Xeon).", "rev-vdW-DF2 force constants of an adsorbate by finite differences in our DFT code (137 atoms): 121 s on 16 vCPUs (AMD EPYC)."]}